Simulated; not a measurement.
{"formula": "Li3NdY2Se6", "space_group": "C2/m", "property": "refractive index and optical absorption", "method": {"name": "r²SCAN by independent particles, moved to HSE06's gap, without excitons, local fields, phonons or spin–orbit coupling", "program": "our DFT code", "known_error": "We have no test with 4f electrons held in the core, and in our tests on 54 other crystals with direct gaps over 1.2 eV, it missed the refractive index measured below the gap by 3% on average."}, "notes": ["The 4f electrons of Nd are held in the core, so every transition from or to them is missing, and the real crystal can absorb light below these onsets.", "The onsets share the error of HSE06's gap. In our tests on six semiconductors with 4f electrons in the core, HSE06's gap was narrower than the measured one, mostly an edge of absorption, by 0.35 eV on average and by up to 0.6.", "Coordinates of k are in the reciprocal axes of the conventional cell.", "The remaining notes are on the crystal's structure and ground state.", "Nd is calculated as trivalent, with its 4f electrons held in the core, so their moment and levels are left out. Its PAW file is pslibrary's, regenerated with an added f projector that was set by agreement with VASP.", "The gap in r²SCAN is typically 20 to 30% too narrow, by our tests."], "caution": "Some of these results are doubtful; see the notes after them.", "values": {"refractive_index_at_long_wavelengths": 2.46, "electronic_permittivity": 6.07, "refractive_index_at_589_nm": 2.64, "refractive_index_at_589_nm_by_polarisation": {"perpendicular to the ab plane": 2.55, "along a": 2.68, "along b": 2.68}, "birefringence_at_long_wavelengths": 0.101, "birefringence_at_589_nm": 0.136, "abbe_number": null, "onset_of_direct_absorption_at_1_per_μm_eV": 3.39, "onset_above_band_gap_eV": 1.09, "onset_of_direct_absorption_at_10_per_μm_eV": 3.46, "direct_absorption_at_589_nm_per_μm": 0, "efficiency_of_an_ideal_solar_cell_0.5_μm_thick_by_direct_absorption_percent": 1.4}, "structure": {"cell": {"a": 7.118, "b": 12.333, "c": 6.926, "beta": 109.99}, "sites": [["Li", "2a", 0, 0, 0], ["Li", "4g", 0, 0.3305, 0], ["Nd", "2d", 0, 0.5, 0.5], ["Y", "4h", 0, 0.1665, 0.5], ["Se", "4i", 0.2432, 0, 0.7547], ["Se", "8j", 0.245, 0.1708, 0.2469]], "relaxed_in": "r²SCAN", "starting_structure": "a calculated one from the Alexandria database"}, "ground_state": {"method": "r²SCAN", "program": "our DFT code", "energy_above_hull_meV_per_atom": 2, "magnetic_order_without_4f_moments": "none"}, "notes_on_the_results": {"notes": ["Every transition is moved up by 0.45 eV, which makes the least direct gap 2.86 eV, as in HSE06. The band gap in HSE06 is 2.30 eV, and without phonons nothing is absorbed between the two.", "The transition across r²SCAN's least direct gap, at the zone-boundary point k = (0.5, 0.5, −0.5), is weak: its Kane energy 2|p|²/m is 0.01 eV, as a mean over polarisations. The first transition at that point whose mean Kane energy is 1 eV or more lies 0.57 eV higher.", "Direct absorption that is under 1 per μm, but can still matter in a thick piece, begins at the least direct gap of 2.86 eV.", "The polarisations' onsets lie close together: their spread, from where one reaches 1 per μm to where all do, is 0.02 eV.", "Up to 10 eV, the mean ε₂, smoothed by 0.1 eV, has peaks of 11 at 3.9 eV and 11 at 6.1 eV.", "The mean index rises by 0.1600 from 656 to 486 nm, for an Abbe number of 10.3, which doesn't count, since with phonons the crystal would absorb some of that light across its indirect gap.", "Sunlight (AM1.5G) offers 9.0 mA/cm² above the band gap of 2.30 eV, of which a film 500 nm thick on a mirror, with no reflection at its front, absorbs 0.8 by direct transitions. With only the radiative loss of a perfect absorber with that gap, a film's efficiency would be 1.4%. With so indirect a gap a real film also absorbs with a phonon's help, as silicon does, and could be far more efficient."]}, "run_times": {"this_property": ["Our DFT code, HSE06 single point with band energies (12 atoms, 36 k-points, bands at 3 k-points): 1.9 min on 16 vCPUs (Intel Xeon).", "Our DFT code, r²SCAN single point with independent-particle optics (12 atoms, 4×4×4 k-mesh, 137 bands, k·p interpolation between the k-points): 2.0 min on 4 vCPUs (Intel Xeon).", "Our DFT code, r²SCAN single point with independent-particle optics (12 atoms, 4×4×4 k-mesh, 1 k-point for the optics, 36 empty bands): 36 s on 4 vCPUs (Intel Xeon).", "Together these used 41 vCPU-minutes."]}}